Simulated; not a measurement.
{"formula": "AlPSe4", "space_group": "P-42c", "property": "quasiparticle band gap", "method": {"name": "G₀W₀ from r²SCAN, without phonons or spin–orbit coupling, but for the values that name the coupling", "program": "dft", "known_error": "In our tests on 44 semiconductors without heavy atoms, none an oxide, G₀W₀ from r²SCAN missed the measured band gap by 0.15 eV on average, and was more often too wide."}, "notes": ["For the gap with spin–orbit coupling, each band edge is moved as the coupling moves it in r²SCAN.", "Excitons absorb light below this gap: by some tens of meV in a covalent semiconductor, by up to several tenths of an eV in an oxide, and by 1 to 4 eV where molecular ions or separate groups, such as NO₂⁻ or VO₄³⁻, hold them.", "The DFT code gives the quasiparticle levels, and our own scripts extrapolate them in plane waves and k-points and interpolate them onto a denser mesh of k-points."], "values": {"band_gap_eV": 3.03, "gap_type": "indirect", "valence_top_at": "M", "conduction_bottom_at": "Γ", "least_direct_gap_eV": 3.29, "least_direct_gap_at": "Γ", "numerical_error_eV": 0.06, "quasiparticle_weight_at_valence_top": 0.76, "quasiparticle_weight_at_conduction_bottom": 0.78, "gap_between_the_same_states_in_r²SCAN_eV": 1.81, "gap_between_the_same_states_with_bare_exchange_eV": 8.2, "band_gap_with_spin_orbit_eV": 3.03, "least_direct_gap_with_spin_orbit_eV": 3.25}, "structure": {"cell": {"a": 6.046, "c": 9.042}, "sites": [["Al", "2a", 0, 0, 0.25], ["P", "2b", 0.5, 0, 0.25], ["Se", "8n", 0.2048, 0.271, 0.6134]], "relaxed_in": "r²SCAN+rVV10", "starting_structure": "a guess, made by putting other elements into another crystal's structure, and relaxing or resizing it with learned potentials"}, "ground_state": {"method": "r²SCAN+rVV10", "program": "dft", "energy_above_hull_meV_per_atom": 0, "band_gap_eV": 1.79, "magnetic_order": "none"}, "notes_on_the_results": {"notes": ["G₀W₀ starts from r²SCAN without rVV10, whose gap on this structure is 1.81 eV.", "On 18 k-points, with the screening and the empty bands cut off at 100 eV, G₀W₀'s gap is an unconverged 2.95 eV. Extrapolating the mesh, from 8 and 18 points, changes that by +0.01 eV. Extrapolating the basis, by runs with harder PAW files and cutoffs of up to 260 eV on a coarser mesh, and by a remainder that is fitted to higher cutoffs in small cells, changes it by +0.07 eV. The numerical error is about ±0.06 eV, mostly from the basis.", "Spin–orbit coupling changes r²SCAN's gap by under 0.02 eV."]}, "run_times": {"this_property": ["G₀W₀@r²SCAN quasiparticle energies with their ground state, 5 runs (12 atoms): from 13 s (2 k-points, 823 bands, 100 eV screening cutoff) to 54 s (18 k-points, 823 bands, 100 eV screening cutoff) on 4 vCPUs, summing to 2.7 min.", "G₀W₀@r²SCAN quasiparticle energies with their ground state (12 atoms, 2 k-points, 3,226 bands, 260 eV screening cutoff): 34 s on 16 vCPUs (AMD EPYC).", "r²SCAN+rVV10 single point with band energies (12 atoms, 36 k-points, bands at 5 k-points): 13 s on 4 vCPUs (Intel Xeon).", "r²SCAN single point, 2 runs (12 atoms): 11 s (36 k-points) and 18 s (108 k-points) on 4 vCPUs (AMD EPYC).", "r²SCAN single point with band energies, 2 runs (12 atoms, 36 k-points): 24 s (bands at 12 k-points) and 41 s (bands at 42 k-points) on 4 vCPUs (AMD EPYC).", "r²SCAN+SOC single point with band energies (12 atoms, 36 k-points, with a search for the band edges over many further k-points): 9 s on 16 vCPUs (AMD EPYC).", "Together these used 29 vCPU-minutes."]}}